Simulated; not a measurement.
{"series": "Ions by the loss of Cp from MCp(CO)(NCMe), in the gas", "what_changes": "the central atom, M", "about": "These values are gathered from the members' own records, and the series may have further members that aren't given here. A pair of members is compared in the methods that have both. The methods disagree on it if two put it in opposite orders, each by more than any stated margin, and it's otherwise too close to tell if one is within that margin. Signs are counted likewise. A percentage is null where the mean size is within the margin. Agreement between methods doesn't show that they're right.", "quantities": [{"quantity": "the threshold at 0 K of dissociative attachment, with the electron on what is lost, in eV", "methods_and_checks": ["A threshold is the least energy that an electron has to bring for the parts at rest, with no barrier or resonance calculated, and a negative one means that the step gives out energy. Single points in PySCF, in a triple-zeta basis with diffuse functions (quadruple zeta for CCSD(T)), on ωB97X-D3(BJ) structures, with a shared spin–orbit shift and, unless the value is vertical, zero-point energy. A member may never have been made. Each ion has the lowest form that any start reached. Other isomers weren't searched for, and may lie lower. Thresholds of attachment aren't checked against measurements."], "members": [{"member": "e⁻ + MnCp(CO)(NCMe) → Mn(CO)(NCMe) + Cp⁻", "note": "MnCp(CO)(NCMe) has 1 further Mn–C contact at a bonding distance (2.03 Å). Mn(CO)(NCMe) has 1 further Mn–C contact at a bonding distance (2.04 Å). The methods disagree on the spin of MnCp(CO)(NCMe): the singlet is lower in B2GP-PLYP-D3(BJ), by up to 0.51 eV. The relaxed MnCp(CO)(NCMe) is taken as the triplet in every method. In the reference determinant of B2GP-PLYP-D3(BJ), MnCp(CO)(NCMe) is a mixture of spins (⟨S²⟩ is 2.78, against 2.00 for a pure triplet), which makes B2GP-PLYP-D3(BJ) less sure. Its own record has more doubts.", "ωB97M-V": 1.32, "PBE0-D3(BJ)": 1.25, "r²SCAN-D4": 1.6, "B2GP-PLYP-D3(BJ)": 1.67}, {"member": "e⁻ + CoCp(CO)(NCMe) → Co(CO)(NCMe) + Cp⁻", "note": "The triplet of CoCp(CO)(NCMe) lies too close to its singlet to be sure of its spin. In the reference determinant of B2GP-PLYP-D3(BJ), Co(CO)(NCMe) is a mixture of spins (⟨S²⟩ is 1.20, against 0.75 for a pure doublet), which makes B2GP-PLYP-D3(BJ) less sure.", "ωB97M-V": 0.92, "PBE0-D3(BJ)": 0.94, "r²SCAN-D4": 1.26, "B2GP-PLYP-D3(BJ)": 1.09}, {"member": "e⁻ + RhCp(CO)(NCMe) → Rh(CO)(NCMe) + Cp⁻", "ωB97M-V": 1.1, "PBE0-D3(BJ)": 1.23, "r²SCAN-D4": 1.39, "B2GP-PLYP-D3(BJ)": 1.37}, {"member": "e⁻ + IrCp(CO)(NCMe) → Ir(CO)(NCMe) + Cp⁻", "note": "IrCp(CO)(NCMe) has 1 further Ir–C contact at a bonding distance (2.06 Å).", "ωB97M-V": 1.42, "PBE0-D3(BJ)": 1.55, "r²SCAN-D4": 1.54, "B2GP-PLYP-D3(BJ)": 1.61}], "agreement": {"margin": 0.05, "all methods": {"on_each_member's_sign": {"agree": 4, "disagree": 0}, "on_each_pair's_order": {"agree": 4, "disagree": 1, "too_close_to_tell": 1}}, "PBE0-D3(BJ) against ωB97M-V": {"on_each_member's_sign": {"agree": 4, "disagree": 0}, "on_each_pair's_order": {"agree": 5, "disagree": 0, "too_close_to_tell": 1}, "mean_difference": 0.0525, "mean_absolute_difference_as_percent_of_the_mean_size": 7.4, "mean_absolute_difference_in_changes_between_members_as_percent_of_their_mean_size": 41.3}, "r²SCAN-D4 against ωB97M-V": {"on_each_member's_sign": {"agree": 4, "disagree": 0}, "on_each_pair's_order": {"agree": 5, "disagree": 1}, "mean_difference": 0.257, "mean_absolute_difference_as_percent_of_the_mean_size": 21.6, "mean_absolute_difference_in_changes_between_members_as_percent_of_their_mean_size": 39.0}, "B2GP-PLYP-D3(BJ) against ωB97M-V": {"on_each_member's_sign": {"agree": 4, "disagree": 0}, "on_each_pair's_order": {"agree": 5, "disagree": 1}, "mean_difference": 0.245, "mean_absolute_difference_as_percent_of_the_mean_size": 20.6, "mean_absolute_difference_in_changes_between_members_as_percent_of_their_mean_size": 36.0}}}, {"quantity": "the threshold at 0 K of dissociative ionisation, in eV", "methods_and_checks": ["A threshold is the least energy that an electron has to bring for the parts at rest, with no barrier or resonance calculated, and a negative one means that the step gives out energy. Single points in PySCF, in a triple-zeta basis with diffuse functions (quadruple zeta for CCSD(T)), on ωB97X-D3(BJ) structures, with a shared spin–orbit shift and, unless the value is vertical, zero-point energy. A member may never have been made. Each ion has the lowest form that any start reached. Other isomers weren't searched for, and may lie lower. The check that follows covers only the members that are marked as within it. On 16 measured thresholds of dissociative ionisation (of halomethanes, three hydrides and three carbonyls), ωB97M-V is off by a mean of 0.25 eV (2.1%), which passes the limit of 3% that was set beforehand, as do its trends."], "members": [{"member": "e⁻ + MnCp(CO)(NCMe) → Mn(CO)(NCMe)⁺ (rearranged) + Cp + 2 e⁻", "note": "MnCp(CO)(NCMe) has 1 further Mn–C contact at a bonding distance (2.03 Å). Mn(CO)(NCMe)⁺ has 1 stretched or broken Mn–C bond (3.17 Å). So this value isn't comparable with an intact ion's. The methods disagree on the spin of MnCp(CO)(NCMe): the singlet is lower in B2GP-PLYP-D3(BJ), by up to 0.51 eV. The relaxed MnCp(CO)(NCMe) is taken as the triplet in every method. In the reference determinant of B2GP-PLYP-D3(BJ), MnCp(CO)(NCMe) is a mixture of spins (⟨S²⟩ is 2.78, against 2.00 for a pure triplet), which makes B2GP-PLYP-D3(BJ) less sure. Its own record has more doubts.", "ωB97M-V": 8.42, "PBE0-D3(BJ)": 8.49, "r²SCAN-D4": 9.12, "B2GP-PLYP-D3(BJ)": 8.69}, {"member": "e⁻ + CoCp(CO)(NCMe) → Co(CO)(NCMe)⁺ + Cp + 2 e⁻", "note": "The triplet of CoCp(CO)(NCMe) lies too close to its singlet to be sure of its spin.", "ωB97M-V": 8.18, "PBE0-D3(BJ)": 8.29, "r²SCAN-D4": 9.01, "B2GP-PLYP-D3(BJ)": 9.19}, {"member": "e⁻ + RhCp(CO)(NCMe) → Rh(CO)(NCMe)⁺ + Cp + 2 e⁻", "note": "The singlet of Rh(CO)(NCMe)⁺ lies too close to its triplet to be sure of its spin.", "ωB97M-V": 9.43, "PBE0-D3(BJ)": 9.59, "r²SCAN-D4": 9.86, "B2GP-PLYP-D3(BJ)": 10.12}, {"member": "e⁻ + IrCp(CO)(NCMe) → Ir(CO)(NCMe)⁺ + Cp + 2 e⁻", "note": "IrCp(CO)(NCMe) has 1 further Ir–C contact at a bonding distance (2.06 Å).", "ωB97M-V": 10.3, "PBE0-D3(BJ)": 10.5, "r²SCAN-D4": 10.6, "B2GP-PLYP-D3(BJ)": 10.89}], "agreement": {"margin": 0.05, "all methods": {"on_each_member's_sign": {"agree": 4, "disagree": 0}, "on_each_pair's_order": {"agree": 5, "disagree": 1}}, "PBE0-D3(BJ) against ωB97M-V": {"on_each_member's_sign": {"agree": 4, "disagree": 0}, "on_each_pair's_order": {"agree": 6, "disagree": 0}, "mean_difference": 0.135, "mean_absolute_difference_as_percent_of_the_mean_size": 1.5, "mean_absolute_difference_in_changes_between_members_as_percent_of_their_mean_size": 6.0}, "r²SCAN-D4 against ωB97M-V": {"on_each_member's_sign": {"agree": 4, "disagree": 0}, "on_each_pair's_order": {"agree": 6, "disagree": 0}, "mean_difference": 0.565, "mean_absolute_difference_as_percent_of_the_mean_size": 6.2, "mean_absolute_difference_in_changes_between_members_as_percent_of_their_mean_size": 25.2}, "B2GP-PLYP-D3(BJ) against ωB97M-V": {"on_each_member's_sign": {"agree": 4, "disagree": 0}, "on_each_pair's_order": {"agree": 5, "disagree": 1}, "mean_difference": 0.64, "mean_absolute_difference_as_percent_of_the_mean_size": 7.0, "mean_absolute_difference_in_changes_between_members_as_percent_of_their_mean_size": 31.5}}}, {"quantity": "the threshold at 0 K of dissociative attachment, with the electron on what remains, in eV", "methods_and_checks": ["A threshold is the least energy that an electron has to bring for the parts at rest, with no barrier or resonance calculated, and a negative one means that the step gives out energy. Single points in PySCF, in a triple-zeta basis with diffuse functions (quadruple zeta for CCSD(T)), on ωB97X-D3(BJ) structures, with a shared spin–orbit shift and, unless the value is vertical, zero-point energy. A member may never have been made. Each ion has the lowest form that any start reached. Other isomers weren't searched for, and may lie lower. Thresholds of attachment aren't checked against measurements."], "members": [{"member": "e⁻ + MnCp(CO)(NCMe) → Mn(CO)(NCMe)⁻ (rearranged) + Cp", "note": "MnCp(CO)(NCMe) has 1 further Mn–C contact at a bonding distance (2.03 Å). Mn(CO)(NCMe)⁻ has 1 stretched or broken Mn–N bond (3.30 Å), 1 stretched or broken C–C bond (3.70 Å) and 1 new Mn–C contact at a bonding distance (2.12 Å). So this value isn't comparable with an intact ion's. That form came from a start with a ligand already split, which anions with most other ligands didn't have. The methods disagree on the spin of MnCp(CO)(NCMe): the singlet is lower in B2GP-PLYP-D3(BJ), by up to 0.51 eV. The relaxed MnCp(CO)(NCMe) is taken as the triplet in every method. In the reference determinant of B2GP-PLYP-D3(BJ), MnCp(CO)(NCMe) is a mixture of spins (⟨S²⟩ is 2.78, against 2.00 for a pure triplet), which makes B2GP-PLYP-D3(BJ) less sure. Its own record has more doubts.", "ωB97M-V": 0.6, "PBE0-D3(BJ)": 0.85, "r²SCAN-D4": 1.26, "B2GP-PLYP-D3(BJ)": 0.89}, {"member": "e⁻ + CoCp(CO)(NCMe) → Co(CO)(NCMe)⁻ (rearranged) + Cp", "note": "Co(CO)(NCMe)⁻ has 1 stretched or broken Co–N bond (3.18 Å), 1 stretched or broken C–C bond (3.78 Å) and 2 new Co–C contacts at a bonding distance (2.02, 2.05 Å). So this value isn't comparable with an intact ion's. That form came from a start with a ligand already split, which anions with most other ligands didn't have. The methods disagree on the spin of Co(CO)(NCMe)⁻: the singlet is lower in B2GP-PLYP-D3(BJ), by up to 0.67 eV. The relaxed Co(CO)(NCMe)⁻ is taken as the triplet in every method. The double hybrid lies 1.55 eV outside the other functionals' range for this value. Either side may be wrong, as where one determinant describes a species badly. Its own record has more doubts.", "ωB97M-V": 0.62, "PBE0-D3(BJ)": 0.79, "r²SCAN-D4": 1.08, "B2GP-PLYP-D3(BJ)": 2.63}, {"member": "e⁻ + RhCp(CO)(NCMe) → Rh(CO)(NCMe)⁻ (rearranged) + Cp", "note": "Rh(CO)(NCMe)⁻ has 1 stretched or broken Rh–N bond (3.27 Å), 1 stretched or broken C–C bond (3.00 Å) and 2 new Rh–C contacts at a bonding distance (2.02, 2.11 Å). So this value isn't comparable with an intact ion's.", "ωB97M-V": 0.71, "PBE0-D3(BJ)": 0.82, "r²SCAN-D4": 0.65, "B2GP-PLYP-D3(BJ)": 0.81}, {"member": "e⁻ + IrCp(CO)(NCMe) → Ir(CO)(NCMe)⁻ (rearranged) + Cp", "note": "IrCp(CO)(NCMe) has 1 further Ir–C contact at a bonding distance (2.06 Å). Ir(CO)(NCMe)⁻ has 1 stretched or broken Ir–N bond (3.25 Å), 1 stretched or broken C–C bond (2.99 Å) and 2 new Ir–C contacts at a bonding distance (2.02, 2.09 Å). So this value isn't comparable with an intact ion's. That form came from a start with a ligand already split, which anions with most other ligands didn't have.", "ωB97M-V": 0.77, "PBE0-D3(BJ)": 0.88, "r²SCAN-D4": 0.67, "B2GP-PLYP-D3(BJ)": 0.81}], "agreement": {"margin": 0.05, "all methods": {"on_each_member's_sign": {"agree": 4, "disagree": 0}, "on_each_pair's_order": {"agree": 0, "disagree": 5, "too_close_to_tell": 1}}, "PBE0-D3(BJ) against ωB97M-V": {"on_each_member's_sign": {"agree": 4, "disagree": 0}, "on_each_pair's_order": {"agree": 2, "disagree": 0, "too_close_to_tell": 4}, "mean_difference": 0.16, "mean_absolute_difference_as_percent_of_the_mean_size": 23.7, "mean_absolute_difference_in_changes_between_members_as_percent_of_their_mean_size": 80.0}, "r²SCAN-D4 against ωB97M-V": {"on_each_member's_sign": {"agree": 4, "disagree": 0}, "on_each_pair's_order": {"agree": 0, "disagree": 4, "too_close_to_tell": 2}, "mean_difference": 0.24, "mean_absolute_difference_as_percent_of_the_mean_size": 47.4, "mean_absolute_difference_in_changes_between_members_as_percent_of_their_mean_size": 466.7}, "B2GP-PLYP-D3(BJ) against ωB97M-V": {"on_each_member's_sign": {"agree": 4, "disagree": 0}, "on_each_pair's_order": {"agree": 0, "disagree": 4, "too_close_to_tell": 2}, "mean_difference": 0.61, "mean_absolute_difference_as_percent_of_the_mean_size": 90.4, "mean_absolute_difference_in_changes_between_members_as_percent_of_their_mean_size": 1016.7}}}]}